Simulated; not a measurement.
{"formula": "ZnTiN2", "space_group": "I-42d", "property": "band gap under pressure", "method": {"name": "r²SCAN, from cells of slightly less and more volume with the shape and atoms relaxed, at 0 K", "program": "dft", "known_error": "In our tests of r²SCAN on nine mostly stiff crystals without moments, the gap's dE/d ln V was on average 1.0 eV from the measured one and its dE/dP 7 meV per GPa, though a soft crystal's error per GPa can be many times that."}, "notes": ["The remaining notes are on the crystal's structure and ground state.", "The gap in r²SCAN is typically 20 to 30% too narrow, by our tests."], "caution": "Some of these results are doubtful; see the notes after them.", "values": {"gap_slope_with_pressure_meV_per_GPa": -4.5, "gap_slope_with_log_volume_eV": 0.78, "least_direct_gap_slope_with_log_volume_eV": -0.01, "hydrostatic_bulk_modulus_GPa": 172}, "structure": {"cell": {"a": 4.576, "c": 9.133}, "sites": [["Zn", "4a", 0, 0, 0], ["Ti", "4b", 0, 0, 0.5], ["N", "8d", 0.2726, 0.25, 0.125]], "relaxed_in": "r²SCAN", "starting_structure": "a calculated one from the Alexandria database"}, "ground_state": {"method": "r²SCAN", "program": "dft", "energy_above_hull_meV_per_atom": 11, "band_gap_eV": 1.99, "magnetic_order": "none"}, "notes_on_the_results": {"notes": ["With 2% less and more volume (steps of 0.02 in ln V), and the shape and atoms relaxed, the pressure changes by +3.59 and −3.30 GPa, which is a bulk modulus of 172 GPa. Each 1% of volume changes a by 0.37% and c by 0.27%.", "The r²SCAN gap changes by −17 meV when squeezed and by +15 meV when stretched, so dE/d ln V is 0.78 eV and dE/dP is −4.5 meV per GPa.", "The least direct gap changes by −1 meV when squeezed and by −1 meV when stretched, so its dE/d ln V is −0.01 eV and its dE/dP is 0.0 meV per GPa. The two sides differ, so that slope is rough.", "A slope of under 1 eV in the volume is within the method's error, so even its sign is unsure.", "The remaining notes are on the crystal's structure and ground state.", "The crystal lies 11 meV per atom above another structure of this formula, one from the Materials Project in space group Pna2_1."]}, "run_times": {"this_property": ["r²SCAN relaxation in a fixed cell, 5 runs (8 atoms, 400 k-points): from 10 s (1 step) to 22 s (3 steps) on 4 vCPUs (AMD EPYC), summing to 72 s.", "r²SCAN single point with band energies, 3 runs (8 atoms, 5×5×5 k-mesh, bands at 42 k-points): 6 s each on 4 vCPUs (AMD EPYC), summing to 18 s.", "Together these used 6.0 vCPU-minutes."]}}